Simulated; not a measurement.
{"formula": "NaTlB2Cl8", "space_group": "R-3", "property": "orbital make-up of the electronic states", "method": {"name": "r²SCAN+rVV10, with Löwdin's projections of the states", "program": "our DFT code", "known_error": "In our tests on 61 crystals, our DFT code and VASP agreed within 0.05 eV on a centre and 1 point on a share nine times in ten, but another choice of orbitals often changes a share by 10 to 60% of itself, and typically moves a centre by 0.1 eV, or by 0.3 for an early metal's d and 0.7 for a metal's p."}, "notes": ["Our DFT code projects the states on free atoms' orbitals, made orthogonal by Löwdin's method, and our own script averages over energy, so counts and shares are approximate.", "A shell's centre is the mean energy of the middle 80% of its filled states, over all its element's atoms, and its marks are the means around their 10% and 90% points. Its count includes its share of the bonds, so a formally empty shell has one too.", "Energies are from the valence-band top, and states are counted down to −17 eV. A shell may have gaps between its marks, so its centre is a mean and needn't be a level. Weight in a distant band can pull a mark far out, and the centre too.", "The shares of the highest filled and the lowest empty state are means over any states that are degenerate with them. Those within 0.3 eV can differ, since a flatter band nearby can outweigh that state.", "The rest of the states lies in shells that aren't named, such as most elements' outer s, or in no orbital, as between the atoms. Most metals' empty p shells aren't projected on, so their neighbours' counts and shares take in part of that weight.", "These states are calculated without spin–orbit coupling, which would split Tl 6p.", "The remaining notes are on the crystal's structure and ground state.", "Without spin–orbit coupling, the gap in r²SCAN+rVV10 of a halide of Tl or Pb is typically about 10% too narrow.", "With spin–orbit coupling a gap in r²SCAN+rVV10 is usually too narrow, so it needn't be nearer the real one than the gap without."], "values": {"filled_shells": {"Tl 6s": {"electrons_per_atom": 2.0, "centre_eV": -2.2, "lower_mark_eV": -3.9, "upper_mark_eV": -0.1}, "Tl 6p": {"electrons_per_atom": 0.7, "centre_eV": null, "lower_mark_eV": null, "upper_mark_eV": -0.9}, "B 2p": {"electrons_per_atom": 2.1, "centre_eV": null, "lower_mark_eV": null, "upper_mark_eV": -3.6}, "Cl 3p": {"electrons_per_atom": 5.3, "centre_eV": -1.7, "lower_mark_eV": -4.6, "upper_mark_eV": -0.2}}, "shares_within_0.3_eV_of_the_valence_band_top_percent": {"Cl 3p": 94, "Tl 6s": 5}, "shares_within_0.3_eV_of_the_conduction_band_bottom_percent": {"Tl 6p": 74, "Cl 3p": 8, "B 2p": 4, "the rest": 14}, "shares_of_the_highest_filled_state_percent": {"Cl 3p": 85, "Tl 6s": 14}, "shares_of_the_lowest_empty_state_percent": {"Tl 6p": 65, "B 2p": 10, "Cl 3p": 4, "the rest": 21}}, "structure": {"cell": {"a": 6.024, "c": 26.328}, "sites": [["Na", "3a", 0, 0, 0], ["Tl", "3b", 0, 0, 0.5], ["B", "6c", 0, 0, 0.2462], ["Cl", "6c", 0, 0, 0.176], ["Cl", "18f", 0.0266, 0.3045, 0.2696]], "relaxed_in": "r²SCAN+rVV10", "starting_structure": "a calculated one from the Alexandria database"}, "ground_state": {"method": "r²SCAN+rVV10", "program": "our DFT code", "energy_above_hull_meV_per_atom": 0, "magnetic_order": "none"}, "notes_on_the_results": {"notes": ["Part of Tl 6p lies far down, among the s bands, which pull its lower mark down to −15.1 eV, and can pull its centre too, which comes out at −4.29 eV, so neither is given as a value.", "Part of B 2p lies far down, among the s bands, which pull its lower mark down to −14.2 eV, and can pull its centre too, which comes out at −7.43 eV, so neither is given as a value."]}, "run_times": {"this_property": ["Our DFT code, r²SCAN+rVV10 single point with density of states (12 atoms, 5×5×5 k-mesh, 11×11×11 k-mesh for the density of states): 25 s on 16 vCPUs (Intel Xeon)."]}}